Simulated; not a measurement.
{"series": "Crystals in P6_3/mmc with 6 Mg and 2 X in the primitive cell: Hall coefficients", "what_changes": "the element X, and at times its site or the structure's type", "about": "These values are gathered from the members' own records, and the series may have further members that aren't given here. A pair of members is compared in the methods that have both. The methods disagree on it if two put it in opposite orders, each by more than any stated margin, and it's otherwise too close to tell if one is within that margin. Signs are counted likewise. A percentage is null where the mean size is within the margin. Agreement between methods doesn't show that they're right.", "quantities": [{"quantity": "the mean weak-field Hall coefficient at 295 K, for equal mean free paths, in 1e-10 m³/C", "methods_and_checks": ["Plane-wave PAW DFT, on perfect crystals at zero pressure, some of which may really be disordered, or stable only at another pressure or temperature. The main method is r²SCAN. Every method takes the main one's 0 K lattice. The transport is semiclassical, and the scattering isn't calculated: all states are assumed to have equal paths. The mean is a third of the Hall tensor's trace, and is negative for electrons. Our Hall coefficients missed their lab check, which was fixed beforehand for equal paths. In 15 nonmagnetic compounds at room temperature, two of them silicides and none an aluminide, the main method's differed from the measured ones by a median 59%, with one sign wrong, and 5 of 14 elements' signs were wrong too. For equal times the compounds' differed by 57%, with no sign wrong. With the phonons' own scattering they differed by 39%, with no sign wrong, in the 14 that gave a value. Most of the measurements are of films or were read off figures, and three doubtful ones were left out. Other studies of three of our worst misses, which we looked for only afterwards, differ from those used by up to tenfold and lie nearer to ours, so these figures may overstate our errors up to twofold."], "members": [{"member": "Mg3Cd (P6_3/mmc)", "note": "In r²SCAN its bands' parts of the mean Hall coefficient for equal paths nearly cancel, so unequal scattering could change even its sign.", "r²SCAN": 2.31, "PBEsol": 1.75, "LAK": 1.68, "HSE06": 1.98, "r²SCAN with spin–orbit coupling": 2.12}, {"member": "Mg3In (P6_3/mmc)", "note": "In HSE06 the program warned of a possible lower state, with a gap or unpaired spins, though true metals can get that warning too. None was searched for. The mean Hall coefficient's sign depends on the scattering: r²SCAN's for equal paths is the opposite of that for equal times, and so may be wrong.", "r²SCAN": -1.23, "PBEsol": -1.85, "LAK": -1.13, "HSE06": -1.85, "r²SCAN with spin–orbit coupling": -1.57}, {"member": "Mg3Sn (P6_3/mmc)", "note": "For a field along at least one axis, the Hall coefficient's sign depends on the scattering. In r²SCAN its bands' parts of the mean Hall coefficient for equal paths nearly cancel, so unequal scattering could change even its sign.", "r²SCAN": -1.54, "PBEsol": -2.65, "LAK": -1.51, "HSE06": -1.94, "r²SCAN with spin–orbit coupling": -1.6}], "agreement": {"margin": 0.05, "all methods": {"on_each_member's_sign": {"agree": 3, "disagree": 0}, "on_each_pair's_order": {"agree": 2, "disagree": 0, "too_close_to_tell": 1}}, "PBEsol against r²SCAN": {"on_each_member's_sign": {"agree": 3, "disagree": 0}, "on_each_pair's_order": {"agree": 3, "disagree": 0}, "mean_difference": -0.763, "mean_absolute_difference_as_percent_of_the_mean_size": 45.1, "mean_absolute_difference_in_changes_between_members_as_percent_of_their_mean_size": 14.3}, "LAK against r²SCAN": {"on_each_member's_sign": {"agree": 3, "disagree": 0}, "on_each_pair's_order": {"agree": 3, "disagree": 0}, "mean_difference": -0.167, "mean_absolute_difference_as_percent_of_the_mean_size": 15.0, "mean_absolute_difference_in_changes_between_members_as_percent_of_their_mean_size": 19.0}, "HSE06 against r²SCAN": {"on_each_member's_sign": {"agree": 3, "disagree": 0}, "on_each_pair's_order": {"agree": 3, "disagree": 0}, "mean_difference": -0.45, "mean_absolute_difference_as_percent_of_the_mean_size": 26.6, "mean_absolute_difference_in_changes_between_members_as_percent_of_their_mean_size": 7.5}, "r²SCAN with spin–orbit coupling against r²SCAN": {"on_each_member's_sign": {"agree": 3, "disagree": 0}, "on_each_pair's_order": {"agree": 2, "disagree": 0, "too_close_to_tell": 1}, "mean_difference": -0.197, "mean_absolute_difference_as_percent_of_the_mean_size": 11.6, "mean_absolute_difference_in_changes_between_members_as_percent_of_their_mean_size": 7.3}}}, {"quantity": "the mean weak-field Hall coefficient at 295 K, for equal relaxation times, in 1e-10 m³/C", "methods_and_checks": ["Plane-wave PAW DFT, on perfect crystals at zero pressure, some of which may really be disordered, or stable only at another pressure or temperature. The main method is r²SCAN. Every method takes the main one's 0 K lattice. The transport is semiclassical, and the scattering isn't calculated: all states are assumed to have equal times. The mean is a third of the Hall tensor's trace, and is negative for electrons. Our Hall coefficients missed their lab check, which was fixed beforehand for equal paths. In 15 nonmagnetic compounds at room temperature, two of them silicides and none an aluminide, the main method's differed from the measured ones by a median 59%, with one sign wrong, and 5 of 14 elements' signs were wrong too. For equal times the compounds' differed by 57%, with no sign wrong. With the phonons' own scattering they differed by 39%, with no sign wrong, in the 14 that gave a value. Most of the measurements are of films or were read off figures, and three doubtful ones were left out. Other studies of three of our worst misses, which we looked for only afterwards, differ from those used by up to tenfold and lie nearer to ours, so these figures may overstate our errors up to twofold."], "members": [{"member": "Mg3Cd (P6_3/mmc)", "note": "In r²SCAN its bands' parts of the mean Hall coefficient for equal paths nearly cancel, so unequal scattering could change even its sign.", "r²SCAN": 1.91, "PBEsol": 1.85, "LAK": 1.95, "HSE06": 1.89, "r²SCAN with spin–orbit coupling": 1.66}, {"member": "Mg3In (P6_3/mmc)", "note": "In HSE06 the program warned of a possible lower state, with a gap or unpaired spins, though true metals can get that warning too. None was searched for. The mean Hall coefficient's sign depends on the scattering: r²SCAN's for equal paths is the opposite of that for equal times, and so may be wrong.", "r²SCAN": 0.063, "PBEsol": -0.579, "LAK": 0.084, "HSE06": -0.448, "r²SCAN with spin–orbit coupling": -0.095}, {"member": "Mg3Sn (P6_3/mmc)", "note": "For a field along at least one axis, the Hall coefficient's sign depends on the scattering. In r²SCAN its bands' parts of the mean Hall coefficient for equal paths nearly cancel, so unequal scattering could change even its sign.", "r²SCAN": -0.192, "PBEsol": -0.941, "LAK": -0.254, "HSE06": -0.496, "r²SCAN with spin–orbit coupling": -0.283}], "agreement": {"margin": 0.05, "all methods": {"on_each_member's_sign": {"agree": 2, "disagree": 1}, "on_each_pair's_order": {"agree": 2, "disagree": 0, "too_close_to_tell": 1}}, "PBEsol against r²SCAN": {"on_each_member's_sign": {"agree": 2, "disagree": 1}, "on_each_pair's_order": {"agree": 3, "disagree": 0}, "mean_difference": -0.484, "mean_absolute_difference_as_percent_of_the_mean_size": 67.0, "mean_absolute_difference_in_changes_between_members_as_percent_of_their_mean_size": 32.8}, "LAK against r²SCAN": {"on_each_member's_sign": {"agree": 3, "disagree": 0}, "on_each_pair's_order": {"agree": 3, "disagree": 0}, "mean_difference": -0.000333, "mean_absolute_difference_as_percent_of_the_mean_size": 5.7, "mean_absolute_difference_in_changes_between_members_as_percent_of_their_mean_size": 4.9}, "HSE06 against r²SCAN": {"on_each_member's_sign": {"agree": 2, "disagree": 1}, "on_each_pair's_order": {"agree": 2, "disagree": 0, "too_close_to_tell": 1}, "mean_difference": -0.278, "mean_absolute_difference_as_percent_of_the_mean_size": 38.6, "mean_absolute_difference_in_changes_between_members_as_percent_of_their_mean_size": 23.4}, "r²SCAN with spin–orbit coupling against r²SCAN": {"on_each_member's_sign": {"agree": 2, "disagree": 1}, "on_each_pair's_order": {"agree": 3, "disagree": 0}, "mean_difference": -0.166, "mean_absolute_difference_as_percent_of_the_mean_size": 23.0, "mean_absolute_difference_in_changes_between_members_as_percent_of_their_mean_size": 7.6}}}, {"quantity": "the transverse magnetoresistance at 295 K, in 10 T and for a path of 10 nm, in %", "methods_and_checks": ["Plane-wave PAW DFT, on perfect crystals at zero pressure, some of which may really be disordered, or stable only at another pressure or temperature. The main method is r²SCAN. Every method takes the main one's 0 K lattice. The transport is semiclassical, and the scattering isn't calculated: all states are assumed to have equal paths. It's a mean over three axes at right angles, and has no lab check."], "members": [{"member": "Mg3Cd (P6_3/mmc)", "r²SCAN": 5.7, "PBEsol": 5.8, "LAK": 5.9, "HSE06": 5.8, "r²SCAN with spin–orbit coupling": 5.5}, {"member": "Mg3In (P6_3/mmc)", "note": "In HSE06 the program warned of a possible lower state, with a gap or unpaired spins, though true metals can get that warning too. None was searched for.", "r²SCAN": 4.9, "PBEsol": 5.1, "LAK": 5.0, "HSE06": 4.8, "r²SCAN with spin–orbit coupling": 4.8}, {"member": "Mg3Sn (P6_3/mmc)", "r²SCAN": 2.8, "PBEsol": 3.3, "LAK": 2.7, "HSE06": 2.9, "r²SCAN with spin–orbit coupling": 2.9}], "agreement": {"margin": 0.01, "all methods": {"on_each_member's_sign": {"agree": 3, "disagree": 0}, "on_each_pair's_order": {"agree": 3, "disagree": 0}}, "PBEsol against r²SCAN": {"on_each_member's_sign": {"agree": 3, "disagree": 0}, "on_each_pair's_order": {"agree": 3, "disagree": 0}, "mean_difference": 0.267, "mean_absolute_difference_as_percent_of_the_mean_size": 6.0, "mean_absolute_difference_in_changes_between_members_as_percent_of_their_mean_size": 13.8}, "LAK against r²SCAN": {"on_each_member's_sign": {"agree": 3, "disagree": 0}, "on_each_pair's_order": {"agree": 3, "disagree": 0}, "mean_difference": 0.0667, "mean_absolute_difference_as_percent_of_the_mean_size": 3.0, "mean_absolute_difference_in_changes_between_members_as_percent_of_their_mean_size": 10.3}, "HSE06 against r²SCAN": {"on_each_member's_sign": {"agree": 3, "disagree": 0}, "on_each_pair's_order": {"agree": 3, "disagree": 0}, "mean_difference": 0.0333, "mean_absolute_difference_as_percent_of_the_mean_size": 2.2, "mean_absolute_difference_in_changes_between_members_as_percent_of_their_mean_size": 6.9}, "r²SCAN with spin–orbit coupling against r²SCAN": {"on_each_member's_sign": {"agree": 3, "disagree": 0}, "on_each_pair's_order": {"agree": 3, "disagree": 0}, "mean_difference": -0.0667, "mean_absolute_difference_as_percent_of_the_mean_size": 3.0, "mean_absolute_difference_in_changes_between_members_as_percent_of_their_mean_size": 10.3}}}]}